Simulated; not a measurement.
{"formula": "MgAu5In4", "space_group": "P1", "property": "orbital make-up of the electronic states", "method": {"name": "r²SCAN, with Löwdin's projections of the states", "program": "our DFT code", "known_error": "In our tests on 61 crystals, our DFT code and VASP agreed within 0.05 eV on a centre and 1 point on a share nine times in ten, but another choice of orbitals often changes a share by 10 to 60% of itself, and typically moves a centre by 0.1 eV, or by 0.3 for an early metal's d and 0.7 for a metal's p."}, "notes": ["Our DFT code projects the states on free atoms' orbitals, made orthogonal by Löwdin's method, and our own script averages over energy, so counts and shares are approximate.", "A shell's centre is the mean energy of the middle 80% of its filled states, over all its element's atoms, and its marks are the means around their 10% and 90% points. Its count includes its share of the bonds, so a formally empty shell has one too.", "Energies are from the Fermi level, and states are counted down to −12 eV, or −17 for In 5s and In 5p. A shell may have gaps between its marks, so its centre is a mean and needn't be a level. Weight in a distant band can pull a mark far out, and the centre too.", "Densities of states are of both spins, and are converged to about 5%, except beside narrow peaks and in dips. Those at the Fermi level are averaged over about 0.1 eV, so beside a steep edge they take in its tail.", "The rest of the states lies in shells that aren't named, such as most elements' outer s, or in no orbital, as between the atoms. Most metals' empty p shells aren't projected on, so their neighbours' counts and shares take in part of that weight.", "These states are calculated without spin–orbit coupling, which would split Au 5d and In 5p."], "values": {"filled_shells": {"Au 5d": {"electrons_per_atom": 9.7, "centre_eV": -4.87, "lower_mark_eV": -6.1, "upper_mark_eV": -3.5}, "In 5s": {"electrons_per_atom": 1.4, "centre_eV": -5.33, "lower_mark_eV": -8.7, "upper_mark_eV": -1.0}, "In 5p": {"electrons_per_atom": 2.1, "centre_eV": -3.77, "lower_mark_eV": -7.6, "upper_mark_eV": -0.5}}, "states_at_the_fermi_level_per_eV_per_atom": 0.31, "mean_states_per_eV_per_atom_in_ranges_from_the_fermi_level": {"−1.5 to 0 eV": 0.33, "−0.3 to 0 eV": 0.34, "0 to 0.3 eV": 0.3, "0 to 1.5 eV": 0.32}, "shares_at_the_fermi_level_percent": {"In 5p": 47, "In 5s": 14, "Au 5d": 11, "the rest": 28}, "states_at_the_fermi_level_per_eV_per_atom_of_its_element": {"Au 5d": 0.067, "In 5s": 0.11, "In 5p": 0.37}}, "structure": {"cell": {"a": 5.587, "b": 5.818, "c": 7.212, "alpha": 96.93, "beta": 107.1, "gamma": 104.8}, "sites": [["Mg", "1a", 0, 0, 0], ["Au", "1a", 0.1694, 0.6392, 0.8071], ["Au", "1a", 0.3544, 0.2913, 0.3514], ["Au", "1a", 0.5481, 0.1033, 0.0336], ["Au", "1a", 0.7802, 0.8203, 0.5892], ["Au", "1a", 0.9903, 0.5275, 0.1439], ["In", "1a", 0.2774, 0.8728, 0.5086], ["In", "1a", 0.5453, 0.6701, 0.1736], ["In", "1a", 0.576, 0.4339, 0.7694], ["In", "1a", 0.8895, 0.2597, 0.4627]], "relaxed_in": "r²SCAN", "starting_structure": "a calculated one from the Alexandria database"}, "ground_state": {"method": "r²SCAN", "program": "our DFT code", "energy_above_hull_meV_per_atom": 81, "magnetic_order": "none"}, "notes_on_the_results": {"notes": ["Within 1.5 eV of the Fermi level the density of states, per eV and atom and averaged over about 0.1 eV, is highest (0.37) at −0.90 eV. Within 1.5 eV of the Fermi level it is lowest (0.29) at +0.20 eV."]}, "run_times": {"this_property": ["Our DFT code, r²SCAN single point with density of states (10 atoms, 294 k-points, 1,560-point k-mesh for the density of states): 2.2 min on 16 vCPUs (AMD EPYC)."]}}